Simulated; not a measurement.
{"formula": "GeSeBr", "space_group": "C2/m", "property": "band gap", "method": {"name": "HSE06, without phonons or spin–orbit coupling, but for the values that name the coupling", "program": "dft", "known_error": "In our tests on 150 semiconductors to which it gave 1 to 4 eV, HSE06 missed the measured gap by 0.3 eV on average, and was up to about 1 eV too narrow in ionic ones."}, "notes": ["HSE06's band edges were sought on its k-mesh, at points where the ground state's bands lie at or near their edges, and where its own levels pointed to a narrower gap. So a place that symmetry doesn't fix is usually taken from those bands, and is only rough.", "Coordinates of k are in the reciprocal axes of the conventional cell."], "values": {"band_gap_eV": 2.21, "gap_type": "indirect", "valence_top_at": "zone-boundary point k = (0, 0, 0.5)", "conduction_bottom_at": "near k = (0.1, 0, 0.2)", "least_direct_gap_eV": 2.25, "least_direct_gap_at": "zone-boundary point k = (0, 0, 0.5)", "band_gap_with_spin_orbit_eV": 2.2}, "structure": {"cell": {"a": 13.82, "b": 3.645, "c": 9.972, "beta": 131.61}, "sites": [["Ge", "4i", 0.0908, 0, 0.1619], ["Se", "4i", 0.4173, 0, 0.6938], ["Br", "4i", 0.2755, 0, 0.2021]], "relaxed_in": "r²SCAN+rVV10", "starting_structure": "a calculated one from the Alexandria database"}, "ground_state": {"method": "r²SCAN+rVV10", "program": "dft", "energy_above_hull_meV_per_atom": 22, "band_gap_eV": 1.64, "magnetic_order": "none"}, "notes_on_the_results": {"notes": ["At their nearest, the two edges' k-points lie 0.22 Å⁻¹ apart.", "The gap with spin–orbit coupling is HSE06's, less the 0.01 eV that the coupling takes from the gap in r²SCAN on this structure."]}, "run_times": {"this_property": ["HSE06 single point with band energies (6 atoms, 60 k-points, bands at 5 k-points): 18 s on 16 vCPUs (Intel Xeon).", "r²SCAN single point, 2 runs (6 atoms): 5 s (60 k-points) and 14 s (240 k-points) on 4 vCPUs (Intel Xeon).", "r²SCAN single point with band energies, 2 runs (6 atoms, 60 k-points): 9 s (bands at 35 k-points) and 14 s (bands at 107 k-points) on 4 vCPUs (Intel Xeon).", "r²SCAN+SOC single point with band energies (6 atoms, 60 k-points, with a search for the band edges over many further k-points): 14 s on 16 vCPUs (Intel Xeon).", "Together these used 11 vCPU-minutes.", "Of these, the runs added for a study of the band edges with spin–orbit coupling (methods run: r²SCAN, r²SCAN+SOC) used 6.5 vCPU-minutes.", "A calculation may also rest on runs that weren't added for it."]}}